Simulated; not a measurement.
{"formula": "Na2CuPd2O6", "space_group": "C2/m", "property": "relaxed structure and formation energy", "method": {"name": "r²SCAN", "program": "dft", "known_error": "On oxides and halides in our tests, it missed measured formation enthalpies by 0.07 eV per atom and volumes by 1% on average. Its competing phases and elements may have used any of our builds. Put on one zero, their energies agreed within 0.13 meV per atom in nine of ten, but about one magnetic run in fifty ended in another state."}, "notes": ["A learned potential took the relaxation's first steps, and DFT finished it. No distortion of lower symmetry was looked for, except any that an order of spins or orbitals brings, so the crystal may be unstable against one.", "The hull is built from a list of measured and predicted phases of these elements, in the same method. Most of those were relaxed by a learned potential and then loosely by DFT, which in a few left the potential's cell as it was.", "In our tests the cohesive energies of 22 transition metals missed by 0.4 eV per atom on average, and a compound carries its elements' errors in proportion.", "A label such as O1 counts that element's sites, in the structure's order.", "The formation energy is relative to bcc Na, fcc Cu, fcc Pd (ferromagnetic in r²SCAN, unlike the real metal; the moments lower that metal by about 10 meV per Pd atom) and O₂ molecules.", "Our list of phases has no other structure of this formula, so none was compared.", "r²SCAN binds monovalent Cu in oxides too weakly against divalent Cu and the metal, by about 0.1 eV for each Cu atom in our test against measurement. So it makes Cu₂O unstable against CuO and Cu, though the real one is stable.", "Its gap is called direct or indirect in the zone of the magnetic cell, which is twice as large as the crystal's primitive cell and folds its bands.", "r²SCAN can choose the wrong magnetic order, or give one to a crystal that really has none."], "caution": "Some of these results are doubtful; see the notes after them.", "values": {"formation_energy_eV_per_atom": -0.974, "energy_above_hull_meV_per_atom": 0, "cohesive_energy_eV_per_atom": 3.82, "band_gap_eV": 0.67, "gap_is_direct": false, "least_direct_gap_eV": 0.74, "density_g_per_cm3": 5.38, "volume_Å3_per_atom": 11.75, "magnetic_order": "antiferromagnetic", "kind_of_order_is_decided_in_this_method": true, "net_moment_μB_per_formula_unit": 0.0, "dimensions_of_bonding": 3, "is_polar": false, "nearest_neighbours_Å": {"Cu–O": 1.94, "Pd–O": 2.0, "Na–O": 2.36}, "neighbours": {"Na": "6 O (2 at 2.36, 2 at 2.38 and 2 at 2.41 Å) [NaO₆ octahedron, angles 75 to 106°]", "Cu": "6 O (2 at 1.94 and 4 at 2.17 Å) [CuO₆ octahedron, uneven bonds, angles 79 to 101°]", "Pd": "6 O (2 at 2.00, 2 at 2.01 and 2 at 2.05 Å) [PdO₆ octahedron, angles 82 to 100°]", "O1": "1 Cu at 1.94 Å, 2 Pd at 2.05 Å and 2 Na at 2.41 Å", "O2": "2 Pd at 2.00 and 2.01 Å, 1 Cu at 2.17 Å and 2 Na at 2.36 and 2.38 Å"}, "shortest_distances_of_other_pairs_Å": {"Na–Na": 2.98, "Cu–Pd": 3.01, "Pd–Pd": 3.02, "Na–Cu": 3.18, "Na–Pd": 3.21}, "lowest_mixture_of_other_formulas": [{"formula": "Na2Pd3O7", "space_group": "P-1", "share_of_atoms": 0.545, "formation_energy_eV_per_atom": -0.882, "structure_is_by_analogy": true}, {"formula": "NaCuO2", "space_group": "C2/m", "share_of_atoms": 0.273, "formation_energy_eV_per_atom": -1.158, "structure_is_from": "the Materials Project"}, {"formula": "NaCuPd2O4", "space_group": "P4_2/mmc", "share_of_atoms": 0.182, "formation_energy_eV_per_atom": -0.932, "structure_is_from": "our own calculations"}], "energy_above_that_mixture_meV_per_atom": -8}, "structure": {"cell": {"a": 5.16, "b": 9.319, "c": 5.621, "beta": 107.04}, "sites": [["Na", "4g", 0, 0.1597, 0], ["Cu", "2c", 0, 0, 0.5], ["Pd", "4h", 0, 0.3346, 0.5], ["O", "4i", 0.2639, 0, 0.3151], ["O", "8j", 0.2334, 0.1797, 0.6983]], "relaxed_in": "r²SCAN", "before_relaxation": {"source": "a calculated one from the Alexandria database", "space_group": "C2/m", "cell": {"a": 5.252, "b": 9.498, "c": 5.701, "beta": 107.13}, "sites": [["Na", "4g", 0, 0.16, 0], ["Cu", "2c", 0, 0, 0.5], ["Pd", "4h", 0, 0.3347, 0.5], ["O", "4i", 0.2621, 0, 0.3175], ["O", "8j", 0.233, 0.18, 0.6978]]}}, "notes_on_the_results": {"notes": ["Through its 6 O, Na shares edges with 3 Na, 2 Cu and 4 Pd, and corners with 2 Cu and 4 Pd. Through its 6 O, Cu shares edges with 4 Na and 6 Pd, and corners with 4 Na. Through its 6 O, Pd shares edges with 4 Na, 3 Cu and 3 Pd, and corners with 4 Na.", "The relaxed crystal is itself among the listed phases, one from Alexandria.", "Without a U, the gap in r²SCAN of a compound with moments on an open d shell can be several times too narrow."]}, "run_times": {"relaxation_and_ground_state": ["The learned potential PET-MAD, first guess at the structure, which DFT may not use (11 atoms): 11 s on 4 vCPUs (AMD EPYC).", "r²SCAN single point, 7 runs (11 atoms): from 14 s (100 k-points, light settings) to 22 s (96 k-points, spin-polarised, light settings) on 4 vCPUs (Intel Xeon), summing to 2.3 min.", "r²SCAN single point, 7 runs (spin-polarised): from 4 s (22 atoms, 50 k-points, light settings) to 23 s (22 atoms, 64 k-points, light settings) on 16 vCPUs, summing to 94 s.", "r²SCAN relaxation (11 atoms, 160 k-points, spin-polarised, 6 steps): 7 s on 16 vCPUs (AMD EPYC).", "r²SCAN single point with band energies, 3 runs (22 atoms, 144 k-points, spin-polarised): from 63 s (bands at 30 k-points) to 2.1 min (bands at 276 k-points) on 16 vCPUs (Intel Xeon), summing to 4.3 min.", "Together these used 1.8 vCPU-hours."]}}